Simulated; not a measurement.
{"formula": "Ca2IrZn2", "space_group": "Immm", "property": "orbital make-up of the electronic states", "method": {"name": "r²SCAN, with Löwdin's projections of the states", "program": "our DFT code", "known_error": "In our tests on 61 crystals, our DFT code and VASP agreed within 0.05 eV on a centre and 1 point on a share nine times in ten, but another choice of orbitals often changes a share by 10 to 60% of itself, and typically moves a centre by 0.1 eV, or by 0.3 for an early metal's d and 0.7 for a metal's p."}, "notes": ["Our DFT code projects the states on free atoms' orbitals, made orthogonal by Löwdin's method, and our own script averages over energy, so counts and shares are approximate.", "A shell's centre is the mean energy of the middle 80% of its filled states, over all its element's atoms, and its marks are the means around their 10% and 90% points. Its count includes its share of the bonds, so a formally empty shell has one too.", "In our tests against measurement (in arXiv:1505.05245 and arXiv:2007.11150), r²SCAN put the d states of Zn and Cd 1.6 to 3.2 eV too high.", "Energies are from the Fermi level, and states are counted down to −12 eV, or −17 for Zn 3d. A shell may have gaps between its marks, so its centre is a mean and needn't be a level. Weight in a distant band can pull a mark far out, and the centre too.", "Densities of states are of both spins, and are converged to about 5%, except beside narrow peaks and in dips. Those at the Fermi level are averaged over about 0.1 eV, so beside a steep edge they take in its tail.", "The empty d shell of Ca is projected on for the shares, and not for the counts.", "The d shell of Ca is wide enough to take in part of the neighbours' states, so its weight at the Fermi level can be too high.", "These states are calculated without spin–orbit coupling, which would split Ir 5d."], "caution": "Some of these results are doubtful; see the notes after them.", "values": {"filled_shells": {"Ir 5d": {"electrons_per_atom": 8.7, "centre_eV": -2.01, "lower_mark_eV": -3.5, "upper_mark_eV": -1.1}, "Zn 3d": {"electrons_per_atom": 10.0, "centre_eV": -7.3, "lower_mark_eV": -7.7, "upper_mark_eV": -7.0}}, "states_at_the_fermi_level_per_eV_per_atom": 0.43, "mean_states_per_eV_per_atom_in_ranges_from_the_fermi_level": {"−1.5 to 0 eV": 0.48, "−0.3 to 0 eV": 0.44, "0 to 0.3 eV": 0.52, "0 to 1.5 eV": 0.55}, "shares_at_the_fermi_level_percent": {"Ca 3d": 34, "Ir 5d": 17, "Zn 3d": 1, "the rest": 48}, "states_at_the_fermi_level_per_eV_per_atom_of_its_element": {"Ca 3d": 0.36, "Ir 5d": 0.35, "Zn 3d": 0.012}}, "structure": {"cell": {"a": 4.385, "b": 5.292, "c": 9.132}, "sites": [["Ca", "4i", 0, 0, 0.3101], ["Ir", "2b", 0, 0.5, 0.5], ["Zn", "4g", 0, 0.2421, 0]], "relaxed_in": "r²SCAN", "starting_structure": "a calculated one from the Alexandria database"}, "ground_state": {"method": "r²SCAN", "program": "our DFT code", "energy_above_hull_meV_per_atom": 34, "magnetic_order": "none"}, "notes_on_the_results": {"notes": ["Within 1.5 eV of the Fermi level the density of states, per eV and atom and averaged over about 0.1 eV, is highest (1.17) at the lower end of that range. Within 1.5 eV of the Fermi level it is lowest (0.30) at −1.25 eV.", "The rest of the states lies in shells that aren't named, such as most elements' outer s, or in no orbital, as between the atoms. At the Fermi level it is so large that the named shells are a poor description. Most metals' empty p shells aren't projected on, so their neighbours' counts and shares take in part of that weight.", "The remaining notes are on the crystal's structure and ground state.", "The crystal lies 34 meV per atom above another structure of this formula, one from our own calculations in space group Imm2."]}, "run_times": {"this_property": ["Our DFT code, r²SCAN single point with density of states, 2 runs (5 atoms, 9×9×9 k-mesh, 17×17×17 k-mesh for the density of states): 24 to 37 s each on 16 vCPUs (Intel Xeon).", "Of these, the runs added for the analysis of the shells (methods run: r²SCAN) used 9.9 vCPU-minutes.", "Of these, the runs added for the analysis of the Fermi level (methods run: r²SCAN) used 6.4 vCPU-minutes.", "A calculation may also rest on runs that weren't added for it."]}}